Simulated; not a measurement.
{"formula": "Mn5Cr4O12", "space_group": "P-1", "property": "magnetic ground state among collinear orders", "method": {"name": "r²SCAN+U (U = 1.7 eV on Mn and 1 eV on Cr)", "program": "dft", "known_error": "On oxides and halides with a U in our tests, it told rightly whether a magnet has a net moment or is an antiferromagnet in 158 of 184, missed measured ordered moments by 0.3 μB on average, and gave an order to 10 of 11 that really have none. Its competing phases and elements may have used any of our builds. Put on one zero, their energies agreed within 0.13 meV per atom in nine of ten, but about one magnetic run in fifty ended in another state."}, "notes": ["The moments are spins alone, and a site's is that within a sphere whose radius is about 0.4 of its atom's shortest bond.", "A label such as Mn1 counts that element's sites, in the structure's order.", "In our tests on oxides, the gap in r²SCAN with a U missed measured ones by 0.5 eV on average, and was about as often too wide as too narrow."], "caution": "Some of these results are doubtful; see the notes after them.", "values": {"magnetic_order": "ferrimagnetic", "kind_of_order_is_decided_in_this_method": false, "net_moment_μB_per_formula_unit": 4.0, "magnetisation_T": 0.2, "site_moments_μB": {"Mn1": 3.38, "Mn2": 3.36, "Mn3": -3.98, "Mn4": [3.99, -3.99], "Mn5": 3.33, "Mn6": -3.98, "Cr1": 2.4, "Cr2": 2.4, "Cr3": 2.41, "Cr4": 2.41, "Cr5": -2.44, "O1": -0.04, "O2": [-0.01, -0.04], "O3": -0.04, "O4": [0.1, 0.04], "O5": 0.04, "O8": -0.04, "O9": [0.0, -0.04], "O10": -0.04, "O12": 0.04}, "list_of_orders": [{"order": "the ground state's order (spins opposed in all of the Cr5–Mn5 pairs at 2.97 Å, all of the Cr5–Mn1 pairs at 2.97 Å, none of the Cr3–Mn2 pairs at 2.99 Å and half of the Mn4–Mn5 pairs at 3.45 Å)", "energy_meV_per_magnetic_atom": -20}, {"order": "spins opposed in none of the Cr5–Mn5 pairs at 2.97 Å, all of the Cr5–Mn1 pairs at 2.97 Å, all of the Cr3–Mn2 pairs at 2.99 Å and all of the Mn4–Mn5 pairs at 3.45 Å", "energy_meV_per_magnetic_atom": -19.5}, {"order": "spins opposed in none of the Cr5–Mn5 pairs at 2.97 Å, none of the Cr5–Mn1 pairs at 2.97 Å, none of the Cr3–Mn2 pairs at 2.99 Å and all of the Mn4–Mn5 pairs at 3.45 Å", "energy_meV_per_magnetic_atom": -19.4}, {"order": "Cr opposed to Mn (spins opposed in all of the Cr5–Mn5 pairs at 2.97 Å, all of the Cr5–Mn1 pairs at 2.97 Å, all of the Cr3–Mn2 pairs at 2.99 Å and none of the Mn4–Mn5 pairs at 3.45 Å)", "energy_meV_per_magnetic_atom": -13.9}, {"order": "parallel spins", "energy_meV_per_magnetic_atom": 0}]}, "structure": {"cell": {"a": 6.07, "b": 8.381, "c": 10.346, "alpha": 112.94, "beta": 107.53, "gamma": 90.38}, "sites": [["Mn", "1a", 0, 0, 0], ["Mn", "1g", 0, 0.5, 0.5], ["Mn", "2i", 0.0862, 0.9564, 0.6618], ["Mn", "2i", 0.2523, 0.3742, 0.0059], ["Mn", "2i", 0.343, 0.3354, 0.6707], ["Mn", "2i", 0.4076, 0.2921, 0.329], ["Cr", "1d", 0.5, 0, 0], ["Cr", "1f", 0.5, 0, 0.5], ["Cr", "2i", 0.161, 0.6687, 0.3331], ["Cr", "2i", 0.1743, 0.6663, 0.8356], ["Cr", "2i", 0.3299, 0.8346, 0.167], ["O", "2i", 0.0214, 0.2776, 0.5247], ["O", "2i", 0.0274, 0.767, 0.9968], ["O", "2i", 0.127, 0.4303, 0.3378], ["O", "2i", 0.1452, 0.4254, 0.8255], ["O", "2i", 0.1936, 0.9049, 0.8417], ["O", "2i", 0.1927, 0.9066, 0.3327], ["O", "2i", 0.332, 0.5691, 0.6845], ["O", "2i", 0.3173, 0.0609, 0.142], ["O", "2i", 0.3379, 0.6084, 0.1892], ["O", "2i", 0.3643, 0.1011, 0.6645], ["O", "2i", 0.4723, 0.7642, 0.0061], ["O", "2i", 0.4698, 0.7598, 0.4911]], "relaxed_in": "r²SCAN+U (U = 1.7 eV on Mn and 1 eV on Cr)", "starting_structure": "a calculated one from the Materials Project"}, "ground_state": {"method": "r²SCAN+U", "program": "dft", "energy_above_hull_meV_per_atom": 13}, "notes_on_the_results": {"notes": ["By their coarse meshes of k-points, the list's energies can be several meV off.", "The magnetic order is undecided, since the lowest states are too close to rank with confidence. One of them has a net moment of 2.0 μB per formula unit, and the values are for another. Spins are opposed in all of the Cr5–Mn5 pairs at 2.95 Å and in all of the Cr5–Mn1 pairs at 2.96 Å.", "This is the lowest state found from 93 collinear starts. The list's distances and energies, per Mn or Cr atom, are from rougher runs with fewer k-points, on the structure relaxed from parallel spins. With the two compared states relaxed and with the full k-points, this state lies 23 meV per Mn or Cr atom below parallel spins. The list leaves out further states, from −19.4 up.", "The electrons with a U may settle in several states, and this is the lowest that a search found in this cell."]}}